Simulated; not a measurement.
{"series": "The Al–Sc system: Hall coefficients", "what_changes": "the structure, and the share of Sc where the formulas differ", "about": "These values are gathered from the members' own records, and the series may have further members that aren't given here. A pair of members is compared in the methods that have both. The methods disagree on it if two put it in opposite orders, each by more than any stated margin, and it's otherwise too close to tell if one is within that margin. Signs are counted likewise. A percentage is null where the mean size is within the margin. Agreement between methods doesn't show that they're right.", "quantities": [{"quantity": "the mean weak-field Hall coefficient at 295 K, for equal mean free paths, in 1e-10 m³/C", "methods_and_checks": ["Plane-wave PAW DFT, on perfect crystals at zero pressure, some of which may really be disordered, or stable only at another pressure or temperature. The main method is r²SCAN. Every method takes the main one's 0 K lattice. The transport is semiclassical, and the scattering isn't calculated: all states are assumed to have equal paths. The mean is a third of the Hall tensor's trace, and is negative for electrons. Our Hall coefficients missed their lab check, which was fixed beforehand for equal paths. In 15 nonmagnetic compounds at room temperature, two of them silicides and none an aluminide, the main method's differed from the measured ones by a median 59%, with one sign wrong, and 5 of 14 elements' signs were wrong too. For equal times the compounds' differed by 57%, with no sign wrong. With the phonons' own scattering they differed by 39%, with no sign wrong, in the 14 that gave a value. Most of the measurements are of films or were read off figures, and three doubtful ones were left out. Other studies of three of our worst misses, which we looked for only afterwards, differ from those used by up to tenfold and lie nearer to ours, so these figures may overstate our errors up to twofold."], "members": [{"member": "Al3Sc (Pm-3m)", "note": "In r²SCAN its bands' parts of the mean Hall coefficient for equal paths nearly cancel, so unequal scattering could change even its sign.", "r²SCAN": -0.25, "PBEsol": -0.318, "LAK": -0.231, "HSE06": -0.301}, {"member": "Al2Sc (Fd-3m)", "note": "In HSE06 the program warned of a possible lower state, with a gap or unpaired spins, though true metals can get that warning too. None was searched for.", "r²SCAN": 2.98, "PBEsol": 2.93, "LAK": 3.02, "HSE06": 3.01}, {"member": "ScAl (Pm-3m)", "note": "In r²SCAN its bands' parts of the mean Hall coefficient for equal paths nearly cancel, so unequal scattering could change even its sign.", "r²SCAN": -0.689, "PBEsol": -0.888, "LAK": -0.594, "HSE06": -0.778}, {"member": "Sc2Al (P6_3/mmc)"}]}, {"quantity": "the mean weak-field Hall coefficient at 295 K, for equal relaxation times, in 1e-10 m³/C", "methods_and_checks": ["Plane-wave PAW DFT, on perfect crystals at zero pressure, some of which may really be disordered, or stable only at another pressure or temperature. The main method is r²SCAN. Every method takes the main one's 0 K lattice. The transport is semiclassical, and the scattering isn't calculated: all states are assumed to have equal times. The mean is a third of the Hall tensor's trace, and is negative for electrons. Our Hall coefficients missed their lab check, which was fixed beforehand for equal paths. In 15 nonmagnetic compounds at room temperature, two of them silicides and none an aluminide, the main method's differed from the measured ones by a median 59%, with one sign wrong, and 5 of 14 elements' signs were wrong too. For equal times the compounds' differed by 57%, with no sign wrong. With the phonons' own scattering they differed by 39%, with no sign wrong, in the 14 that gave a value. Most of the measurements are of films or were read off figures, and three doubtful ones were left out. Other studies of three of our worst misses, which we looked for only afterwards, differ from those used by up to tenfold and lie nearer to ours, so these figures may overstate our errors up to twofold."], "members": [{"member": "Al3Sc (Pm-3m)", "note": "In r²SCAN its bands' parts of the mean Hall coefficient for equal paths nearly cancel, so unequal scattering could change even its sign.", "r²SCAN": -2.69, "PBEsol": -2.68, "LAK": -2.71, "HSE06": -2.66}, {"member": "Al2Sc (Fd-3m)", "note": "In HSE06 the program warned of a possible lower state, with a gap or unpaired spins, though true metals can get that warning too. None was searched for.", "r²SCAN": 4.17, "PBEsol": 4.28, "LAK": 4.08, "HSE06": 4.0}, {"member": "ScAl (Pm-3m)", "note": "In r²SCAN its bands' parts of the mean Hall coefficient for equal paths nearly cancel, so unequal scattering could change even its sign.", "r²SCAN": -1.96, "PBEsol": -3.35, "LAK": -0.927, "HSE06": -1.44}, {"member": "Sc2Al (P6_3/mmc)"}]}, {"quantity": "the mean weak-field Hall coefficient at 295 K, for the phonons' own scattering, in 1e-10 m³/C", "methods_and_checks": ["Plane-wave PAW DFT, on perfect crystals at zero pressure, some of which may really be disordered, or stable only at another pressure or temperature. The main method is r²SCAN. The linearised Boltzmann equation was solved at 295 K, at each functional's own 0 K lattice and without spin–orbit coupling, with harmonic phonons and their couplings from density-functional perturbation theory. It leaves out thermal expansion, anharmonicity, defects and all other scattering. The mean is a third of the Hall tensor's trace, and is negative for electrons. Our Hall coefficients missed their lab check, which was fixed beforehand for equal paths. In 15 nonmagnetic compounds at room temperature, two of them silicides and none an aluminide, the main method's differed from the measured ones by a median 59%, with one sign wrong, and 5 of 14 elements' signs were wrong too. For equal times the compounds' differed by 57%, with no sign wrong. With the phonons' own scattering they differed by 39%, with no sign wrong, in the 14 that gave a value. Most of the measurements are of films or were read off figures, and three doubtful ones were left out. Other studies of three of our worst misses, which we looked for only afterwards, differ from those used by up to tenfold and lie nearer to ours, so these figures may overstate our errors up to twofold."], "members": [{"member": "Al3Sc (Pm-3m)", "r²SCAN": -2.01, "PBEsol": -2.01, "RPBE": -2.23}, {"member": "Al2Sc (Fd-3m)", "note": "In HSE06 the program warned of a possible lower state, with a gap or unpaired spins, though true metals can get that warning too. None was searched for.", "r²SCAN": 2.65}, {"member": "ScAl (Pm-3m)", "note": "In r²SCAN the program puts the Hall tensor's numerical error at over 5%.", "r²SCAN": -0.154, "PBEsol": -0.448, "RPBE": -0.792}, {"member": "Sc2Al (P6_3/mmc)"}]}, {"quantity": "the transverse magnetoresistance at 295 K, in 10 T and for a path of 10 nm, in %", "methods_and_checks": ["Plane-wave PAW DFT, on perfect crystals at zero pressure, some of which may really be disordered, or stable only at another pressure or temperature. The main method is r²SCAN. Every method takes the main one's 0 K lattice. The transport is semiclassical, and the scattering isn't calculated: all states are assumed to have equal paths. It's a mean over three axes at right angles, and has no lab check."], "members": [{"member": "Al3Sc (Pm-3m)", "r²SCAN": 0.44, "PBEsol": 0.48, "LAK": 0.44, "HSE06": 0.44}, {"member": "Al2Sc (Fd-3m)", "note": "In HSE06 the program warned of a possible lower state, with a gap or unpaired spins, though true metals can get that warning too. None was searched for.", "r²SCAN": 1.3, "PBEsol": 1.2, "LAK": 1.3, "HSE06": 1.2}, {"member": "ScAl (Pm-3m)", "r²SCAN": 0.29, "PBEsol": 0.3, "LAK": 0.29, "HSE06": 0.29}, {"member": "Sc2Al (P6_3/mmc)"}]}]}